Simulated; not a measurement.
{"formula": "La2V2N5", "space_group": "P1", "property": "refractive index and optical absorption", "method": {"name": "r²SCAN by independent particles, moved to HSE06's gap, without excitons, local fields, phonons or spin–orbit coupling", "program": "dft", "known_error": "We have no test on magnets, and in our tests on 54 other crystals with direct gaps over 1.2 eV, it missed the refractive index measured below the gap by 3% on average."}, "notes": ["HSE06 can open a false gap in a magnetic chalcogenide, pnictide or intermetallic compound of V, Cr, Fe, Co or Ni that is really a metal, or make a real gap far too wide: in one of our tests three times the measured one.", "The onsets share the error of HSE06's gap. In our tests on 44 magnetic insulators of 3d metals, HSE06 missed the measured gap, mostly an edge of absorption, by 0.7 eV on average, and was usually too wide.", "The remaining notes are on the crystal's structure and ground state.", "r²SCAN can choose the wrong magnetic order, or give one to a crystal that really has none."], "caution": "Some of these results are doubtful; see the notes after them.", "structure": {"cell": {"a": 5.506, "b": 5.745, "c": 8.791, "alpha": 108.98, "beta": 108.02, "gamma": 90.02}, "sites": [["La", "1a", 0, 0, 0], ["La", "1a", 0.2299, 0.2492, 0.4429], ["La", "1a", 0.4988, 0.5353, 0], ["La", "1a", 0.7309, 0.7268, 0.4437], ["V", "1a", 0.1432, 0.6409, 0.2475], ["V", "1a", 0.3271, 0.9493, 0.713], ["V", "1a", 0.6419, 0.1395, 0.2443], ["V", "1a", 0.8258, 0.2979, 0.7108], ["N", "1a", 0.0092, 0.0342, 0.7201], ["N", "1a", 0.2495, 0.7204, 0.4956], ["N", "1a", 0.3283, 0.3775, 0.2047], ["N", "1a", 0.3564, 0.8886, 0.2324], ["N", "1a", 0.4766, 0.8878, 0.8967], ["N", "1a", 0.5085, 0.2217, 0.7204], ["N", "1a", 0.7471, 0.3067, 0.4933], ["N", "1a", 0.8292, 0.3627, 0.2051], ["N", "1a", 0.8575, 0.8769, 0.2327], ["N", "1a", 0.9768, 0.5462, 0.8903]], "relaxed_in": "r²SCAN", "starting_structure": "a calculated one from the Alexandria database"}, "values": {"refractive_index_at_long_wavelengths": 3.28, "electronic_permittivity": 10.8, "refractive_index_at_589_nm": 3.16, "refractive_index_at_589_nm_by_polarisation": {"at 13° from c": 3.1, "at 36° from a": 3.08, "at 50° from b": 3.29}, "birefringence_at_long_wavelengths": 0.117, "birefringence_at_589_nm": 0.208, "abbe_number": null, "onset_of_direct_absorption_at_1_per_μm_eV": 1.47, "onset_above_band_gap_eV": 0.0, "onset_of_direct_absorption_at_10_per_μm_eV": 1.62, "direct_absorption_at_589_nm_per_μm": 21, "efficiency_of_an_ideal_solar_cell_0.5_μm_thick_by_direct_absorption_percent": 32.1}, "ground_state": {"method": "r²SCAN", "program": "dft", "energy_above_hull_meV_per_atom": 11, "magnetic_order": "antiferromagnetic", "kind_of_order_is_decided_in_this_method": false}, "notes_on_the_results": {"notes": ["Every transition is moved up by 0.95 eV, which makes the least direct gap 1.46 eV, as in HSE06. That is also its band gap.", "The transition across r²SCAN's least direct gap is weak: its Kane energy 2|p|²/m is 0.06 eV, as a mean over polarisations. The first transition at that point whose mean Kane energy is 1 eV or more lies 2.15 eV higher.", "The polarisations' onsets lie close together: their spread, from where one reaches 1 per μm to where all do, is 0.07 eV.", "Up to 8 eV, the mean ε₂, smoothed by 0.1 eV, has peaks of 8.8 at 1.8 eV and 11 at 3.7 eV.", "Light of 589 nm lies above the direct gap, so the index there is the real part of a complex one, which we haven't tested and which can change fast with the wavelength. The mean index doesn't rise from 656 nm to 486, where it is 3.41 and 3.36, so it has no Abbe number.", "Sunlight (AM1.5G) offers 30.3 mA/cm² above the band gap of 1.46 eV, of which a film 500 nm thick on a mirror, with no reflection at its front, absorbs 29.9. With only the radiative loss of a perfect absorber with that gap, a film's efficiency would be 32.1%. That is as uncertain as the absorption near the edge.", "The shift exceeds the gap that it corrects, so the strength of the absorption near the edge is uncertain. Where that absorption is strong, the index is uncertain too, even at long wavelengths. In a magnet one shift for all transitions is crude, and those within an ion's own shell, which colour many such crystals, are missing. r²SCAN misplaces the f levels of La, so the transitions from or to them are unreliable.", "The remaining notes are on the crystal's structure and ground state.", "The crystal's structure is within 0.1 Å of space group Cc.", "The crystal's relaxation began in space group Ima2 with 18 atoms in the primitive cell, and didn't keep that symmetry.", "The magnetic order is undecided, since the states that were compared may fill their orbitals differently.", "The pattern of the opposed spins is in doubt, since the order that was lowest in rougher runs seems to lack a change of structure by which the ground state gained.", "Against the structure on which the magnetic orders were first compared, the lowest one's relaxation strains the crystal by up to 2.0% and shifts atoms by up to 0.30 Å.", "An earlier run with moments ended about 10 meV per atom below the ground state that is given, in a state of the electrons that the final runs didn't find again. So the crystal's energy is probably too high by about that, and the differences between its magnetic orders are in doubt.", "Without a U, the gap in r²SCAN of a compound with moments on an open d shell can be several times too narrow."]}, "run_times": {"this_property": ["HSE06 single point with band energies (36 atoms, 18 k-points, bands at 6 k-points, spin-polarised): 2.9 min on 16 vCPUs (AMD EPYC).", "r²SCAN single point with independent-particle optics (36 atoms, 240 k-points, 120-point k-mesh for the optics, 389 bands, k·p interpolation between the k-points, spin-polarised): 9.4 min on 16 vCPUs (AMD EPYC).", "r²SCAN single point with independent-particle optics (36 atoms, 240 k-points, 1 k-point for the optics, 182 empty bands, spin-polarised): 38 min on 16 vCPUs (AMD EPYC).", "Together these used 14 vCPU-hours."]}}